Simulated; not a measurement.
{"formula": "TiZnSb", "space_group": "P4/nmm", "property": "optical response and colour of a metal", "method": {"name": "r²SCAN", "program": "dft", "known_error": "In our tests on 21 metals, its reflectance near 633 nm missed the measured one by 4 percentage points in the median, but by 19 to 28 in copper, TiN and AuAl₂, and in an earlier test by 38 in VN."}, "notes": ["The spectrum is that of independent particles, without local fields or spin–orbit coupling. The free electrons' damping isn't calculated, but taken as 0.1 eV. The transitions between bands are smeared by 0.1 eV, and their lifetimes, which would smooth peaks and dips, are left out.", "A reflectance is a flat surface's at normal incidence, and the colour is that of its mirror reflection in daylight. They and ε are means over polarisations. The film is free-standing and has that mean ε, and the sunlight is AM1.5G. The sphere is far smaller than the wavelength, and a value for a range is a mean over photon energy. The dip is the lowest clear local minimum from 390 to 750 nm, and its place is only rough.", "These are the figures of the magnetic order that is given, and can change much with that order. The plasma energy and colour can be far off if the moments are false.", "The lowest plasmon is taken as the first energy at which ε₁ rises through zero with an ε₂ under 2, or under 5 if that zero is sharp. The strongest peak of energy loss can lie far higher. Over 8 eV ε₁ often grazes zero, so the plasmon can be many eV wide, and another zero could have counted. Its energy hasn't been tested against measurement."], "caution": "The crystal's structure or ground state is in some doubt; see the notes after the results.", "structure": {"origin_choice": 2, "cell": {"a": 4.165, "c": 6.6}, "sites": [["Ti", "2a", 0.75, 0.25, 0], ["Zn", "2c", 0.25, 0.25, 0.2889], ["Sb", "2c", 0.25, 0.25, 0.7012]], "relaxed_in": "r²SCAN", "starting_structure": "a guess, made by putting other elements into another crystal's structure, and relaxing or resizing it with learned potentials"}, "values": {"unscreened_plasma_energy_of_free_electrons_eV": 2.83, "least_unscreened_plasma_energy_over_polarisations_eV": 2.5, "polarisation_of_plasmon_and_onset": "across c", "lowest_plasmon_eV": 16.25, "interband_onset_eV": null, "reflectance_percent": {"450 nm": 47, "550 nm": 45, "633 nm": 49, "650 nm": 49}, "permittivity_at_633_nm": {"ε1": 9.9, "ε2": 19}, "dip_in_reflectance": {"wavelength_nm": 520, "reflectance_percent": 44}, "interband_ε2": {"0.5 eV": 12, "0.75 eV": 14, "1 eV": 15, "1.25 eV": 15, "1.5 eV": 20, "2 eV": 19, "3 eV": 20, "5 eV": 18}, "colour_CIELAB": {"L*": 74, "a*": 4, "b*": -1, "C*": 4}, "sunlight_absorbed_by_an_opaque_piece_percent": 52, "daylight_through_a_10_nm_film_percent": 26, "width_of_hyperbolic_range_eV": 0.0, "absorption_of_a_small_sphere_in_water_um2_per_um3": {"400 to 700 nm": 9.2, "700 to 1350 nm": 3.2}, "mean_interband_ε2_from_800_to_2500_nm": 15}, "ground_state": {"method": "r²SCAN", "program": "dft", "energy_above_hull_meV_per_atom": 0, "magnetic_order": "ferromagnetic", "kind_of_order_is_decided_in_this_method": false}, "notes_on_the_results": {"notes": ["The free electrons' plasma energy is 2.83 eV (3.0 across c and 2.5 along c). The plasmon is given for light polarised across c, where the crystal conducts best. That polarisation's ε₁ first rises through zero at 0.50 eV, but with an ε₂ of 23 that is too damped to count as a plasmon. The lowest zero that is sharp, or has little loss, is the plasmon at 16.25 eV.", "Up to 8 eV, the mean ε₂ of the transitions between bands has local peaks of 22 at 1.7 eV, 20 at 3.0 eV and 18 at 4.9 eV. For light polarised across c, the ε₂ of the transitions between bands is already over 1 at 0.3 eV, the lowest energy that is looked at, so no onset is given. A clear window, in which it stays under 1 just above the plasmon, is looked for only where the plasmon lies under 5 eV.", "At 633 nm, depending on the polarisation, it reflects 51% across c and 45% along c, a contrast of 6 points.", "The absorption of a small sphere of it in water has no strong, clear peak between 0.5 and 5 eV, but rises to 36 μm² per μm³ by 5 eV. The sphere's plasmon needs ε₁ near −3.5 and a small ε₂.", "From 3.84 eV to 4.95 eV, ε₁ is negative for one polarisation and positive for another. But to count as hyperbolic it has to be larger in size than ε₂ in both, and no such range is 0.05 eV wide. Within that stretch it comes nearest at 4.71 eV, where ε is −6.0 + 15i across c and 9.1 + 22i along c.", "The remaining notes are on the crystal's structure and ground state.", "The magnetic order is undecided, since the lowest states are too close to rank with confidence. DFT often gives a metal weak moments that the real one lacks, so this one's may not be real."]}, "run_times": {"this_property": ["r²SCAN single point with independent-particle optics (6 atoms, 720 k-points, 180-point k-mesh for the optics, 84 bands, k·p interpolation between the k-points, spin-polarised): 68 s on 4 vCPUs (AMD EPYC)."]}}